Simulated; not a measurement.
{"formula": "ScRhO3", "space_group": "Cmcm", "property": "refractive index and optical absorption", "method": {"name": "r²SCAN by independent particles, moved to HSE06's gap, without excitons, local fields, phonons or spin–orbit coupling", "program": "dft", "known_error": "In our tests on 54 crystals with direct gaps over 1.2 eV, it missed the refractive index measured below the gap by 3% on average, while Abbe numbers were about a quarter too high, and absorption near the edge was often only half the measured."}, "notes": ["If this gap lies between the filled and the empty d levels of Rh, excitations within that shell can absorb light far below it.", "The onsets share the error of HSE06's gap. In our tests on 13 compounds of Ru, Rh or Os without moments, to which it gave under 2.3 eV, HSE06's gap was always wider than the measured one, by 0.35 eV on average.", "The remaining notes are on the crystal's structure and ground state.", "In our tests on compounds of Rh, Ir, Pd, Pt or Au with oxygen or a halogen, the gap in r²SCAN was typically 30 to 50% narrower than HSE06's, which may itself be too wide."], "caution": "The crystal's structure or ground state is in some doubt; see the notes after the results.", "structure": {"cell": {"a": 3.039, "b": 9.497, "c": 6.979}, "sites": [["Sc", "4c", 0, 0.2472, 0.25], ["Rh", "4a", 0, 0, 0], ["O", "4c", 0, 0.8968, 0.25], ["O", "8f", 0, 0.3586, 0.5549]], "relaxed_in": "r²SCAN", "starting_structure": "a calculated one from the Alexandria database"}, "values": {"refractive_index_at_long_wavelengths": 2.52, "electronic_permittivity": 6.37, "refractive_index_at_589_nm": 2.64, "refractive_index_at_589_nm_by_polarisation": {"along a": 2.68, "along b": 2.67, "along c": 2.57}, "birefringence_at_long_wavelengths": 0.102, "birefringence_at_589_nm": 0.11, "abbe_number": 17, "onset_of_direct_absorption_at_1_per_μm_eV": 3.57, "onset_above_band_gap_eV": 0.27, "onset_of_direct_absorption_at_10_per_μm_eV": 3.78, "direct_absorption_at_589_nm_per_μm": 0, "efficiency_of_an_ideal_solar_cell_0.5_μm_thick_by_direct_absorption_percent": 1.0}, "ground_state": {"method": "r²SCAN", "program": "dft", "energy_above_hull_meV_per_atom": 42, "magnetic_order": "none"}, "notes_on_the_results": {"notes": ["Every transition is moved up by 1.54 eV, which makes the least direct gap 3.40 eV, as in HSE06. The band gap in HSE06 is 3.29 eV, and without phonons nothing is absorbed between the two.", "The transition across r²SCAN's least direct gap, at Γ, is forbidden or nearly so: its Kane energy 2|p|²/m is under 0.01 eV. The first transition at that point whose mean Kane energy is 1 eV or more lies 1.98 eV higher.", "The polarisations' onsets lie close together: their spread, from where one reaches 1 per μm to where all do, is 0.03 eV.", "Up to 10 eV, the mean ε₂, smoothed by 0.1 eV, has peaks of 5.1 at 5.1 eV and 13 at 6.8 eV.", "The remaining notes are on the crystal's structure and ground state.", "Another structure of this formula, one from the Materials Project in space group P2_1/c, lies 40 meV per atom below the crystal."]}, "run_times": {"this_property": ["HSE06 single point with band energies (10 atoms, 96 k-points, bands at 3 k-points): 8 s on 16 vCPUs (AMD EPYC).", "r²SCAN single point with independent-particle optics (10 atoms, 162 k-points, 92 bands, k·p interpolation between the k-points): 84 s on 4 vCPUs (Intel Xeon).", "r²SCAN single point with independent-particle optics (10 atoms, 162 k-points, 1 k-point for the optics, 34 empty bands): 18 s on 4 vCPUs (Intel Xeon).", "Together these used 8.9 vCPU-minutes."]}}